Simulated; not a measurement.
{"step": "Co(Me-amd)2* → Co(CH3NC(CH2)NCH3)(Me-amd)* + H*", "abbreviations": {"Me-amd": "N,N'-dimethylacetamidinate, C4H9N2"}, "face": "CoSi₂(111)", "about": "Part of a network of reactions for the thermal atomic layer deposition of CoSi2 on itself. The slab was cut from the crystal at rev-vdW-DF2's lattice (a = 5.349 Å), and is 10.7 Å thick, with its lowest 50% of atoms held and Si outermost. In rev-vdW-DF2 it had the lowest surface energy of 18 endings of 9 low-index faces that aren't polar, each in its smallest cell, at chemical potentials midway between those of the film's equilibria with its two neighbouring solids. In rev-vdW-DF2's tests of this slab with Cl, CO and an adatom, a finer k-mesh than the energies' moved an energy of adsorption by up to 0.02 eV (1.6%), a wider cell (where the site was the same) by 0.01 eV (1.2%), and more held layers by 0.09 eV (7.5%), where the percentages are of those energies' mean size.", "method": "Plane-wave PAW DFT in our DFT code. rev-vdW-DF2 made the structures and vibrations, from starts that learned potentials proposed, and r²SCAN+rVV10, optB88-vdW and RPBE are single points on those structures. optB88-vdW is close kin to rev-vdW-DF2, so their agreement shows little, and RPBE has no dispersion, so it binds large fragments too weakly. A star marks what is adsorbed. Each fragment is alone in its cell on a clean face, where a film that grows is crowded and rough. Energies are electronic, with no zero-point energy unless they say so. The slab is Co48Si96, with its lowest 72 atoms held, in a cell of 1.49 nm² by 27.5 Å, with a dipole correction. Its k-mesh is 2×2 shifted for structures and 3×3 shifted for energies, which are extrapolated from a Gaussian smearing of 0.2 eV. Each energy had a search for lower electronic states. rev-vdW-DF2's also tested for a magnet, and the other methods have spin only where it found one. Wavenumbers are with the slab held still, so by the reduced mass the stretch of a bond to one of its atoms is too low, by up to about half where that atom is much the lighter. Reactants and products are each at their lowest found, and apart, from runs that aren't among those timed here. For a metal complex that any cycle doses, a whole silane, H2, O2, O3 and N2O, that is only among the forms in which it lands from the gas. Free molecules and solids were relaxed in rev-vdW-DF2 too, in cells and meshes of their own, and each method has one cutoff for them and the slab. Atoms count as bonded within 1.22 times the sum of their covalent radii plus 0.1 Å, and hollows of different stacking aren't told apart.", "search": "The learned potential PET-MAD began 18 scans and 40 guesses with the bonds half made, and refined the lowest, which it also tried at 24 other places. Another learned potential climbed from 32 copies of the lowest tops. DFT tried 2 of the lowest paths, and a lower one may exist. Moves between sites and conformers are taken to be faster than the step. One calculator jumped between all these structures, which is the likely cause of any warning on its trajectory's energy.", "known_errors": ["Against 15 barriers of small molecules on Ru, Rh, Ir and NiAl, derived from measurements (three are those of functionals that match molecular beams, one of them RPBE), the mean absolute error was 0.41 eV (46% of the mean size) in rev-vdW-DF2, 0.50 (55%) in r²SCAN+rVV10, 0.35 (39%) in optB88-vdW and 0.16 (18%) in RPBE. On average rev-vdW-DF2 put the 7 from the gas 0.56 eV (77%) too low, the 5 splittings on the surface 0.29 eV (31%) too low and the 3 recombinations 0.28 eV (22%) too high. In rev-vdW-DF2, 29 differences between them of over 0.2 eV (0.87 on average) were 58% off, and 86% had the right sign. So rev-vdW-DF2 missed our pass mark (0.2 eV and 25%, with differences under 50% off and 85% right in sign). RPBE met it. Trends between faces are barely tested. No measured case had a halogen, a precursor or a large ligand, or was on Mo or a silicide.", "In all 26 whole reactions that were checked against tabulated enthalpies (of metal halides, carbonyls and RuO₄), all four methods put the way from the gaseous precursor to the film too far uphill, by a mean 1.6 to 1.9 eV a molecule (47% to 57% of the mean size). Their spread doesn't show this error, and how it's shared among the steps is unknown.", "A random 162 steps were searched again on PET-MAD alone, about three times as hard and from another seed. In rev-vdW-DF2 its top was over 0.1 eV lower (about 14% of a typical barrier) in 24, and that much higher in 11. Only 10 of the lower ones were converged saddles that lead to the products, and those were at most 0.5 eV lower.", "As a test of the program alone, VASP made r²SCAN+rVV10 single points on the same structures for 1099 steps of smaller fragments without spin. Its barriers differed from our DFT code's by a mean 0.004 eV (0.6% of their mean size), and by at most 0.03."], "outcome": "The top is a saddle that was converged on DFT's forces, with a negative curvature along its mode. DFT relaxations from its two sides gave the structures before and after it. Those could stop at 0.05 eV/Å, so either may be a shelf and no true minimum.", "top_above_the_reactants_eV": {"rev-vdW-DF2": 0.68, "r²SCAN+rVV10": 0.56, "optB88-vdW": 0.81, "RPBE": 1.05, "range": "0.49 eV, 63% of their mean size (0.25 eV without RPBE)"}, "top_above_the_free_molecule_eV": {"rev-vdW-DF2": -3.42, "r²SCAN+rVV10": -3.65, "optB88-vdW": -3.28, "RPBE": -0.73, "range": "2.92 eV, 105% of their mean size (0.37 eV without RPBE)", "signs": "agree"}, "reaction_energy_eV": {"rev-vdW-DF2": -0.29, "r²SCAN+rVV10": -0.48, "optB88-vdW": -0.22, "RPBE": 0.05, "range": "0.53 eV, 204% of their mean size (0.26 eV without RPBE)", "signs": "differ, but only by RPBE's"}, "rates": {"about": "By transition-state theory, at kT/h over the highest in free energy of the top and the two sides, with no tunnelling, diffusion or count of equivalent paths. Where two fragments meet, a constant is per site, and is to be multiplied by both coverages. The adsorbate's atoms vibrate harmonically on a rigid slab, with imaginary modes and those under 50 cm⁻¹ raised to that, which understates the entropy of what is loosely bound.", "°C": [200, 300, 400], "forward": {"rev-vdW-DF2_zero_point_change_to_the_top_eV": -0.19, "rev-vdW-DF2_prefactor_over_the_top_at_300_°C_per_s": "1.4e+12", "log10_rate_constant_per_s": {"rev-vdW-DF2": [6.9, 7.9, 8.5], "r²SCAN+rVV10": [8.1, 8.9, 9.4], "optB88-vdW": [5.5, 6.7, 7.5], "RPBE": [2.9, 4.6, 5.7], "range": [5.2, 4.3, 3.7], "range_without_RPBE": [2.6, 2.2, 1.9]}}, "backward": {"rev-vdW-DF2_zero_point_change_to_the_top_eV": -0.08, "rev-vdW-DF2_prefactor_over_the_top_at_300_°C_per_s": "4.9e+13", "log10_rate_constant_per_s": {"rev-vdW-DF2": [4.2, 5.9, 7.2], "r²SCAN+rVV10": [3.4, 5.3, 6.6], "optB88-vdW": [3.5, 5.3, 6.6], "RPBE": [3.8, 5.6, 6.9], "range": [0.8, 0.6, 0.6], "range_without_RPBE": [0.8, 0.6, 0.6]}}, "from_the_gas": {"about": "Of an ideal gas that is trapped at every collision, and then either leaves or takes this step, on 15 sites a nm².", "collisions_per_site_and_s_at_10_Pa": [5300.0, 4800.0, 4500.0], "log10_chance_per_collision": {"rev-vdW-DF2": [0.0, 0.0, 0.0], "r²SCAN+rVV10": [0.0, 0.0, 0.0], "optB88-vdW": [0.0, 0.0, 0.0], "RPBE": [-2.3, -3.7, -4.7], "range": [2.3, 3.7, 4.7], "range_without_RPBE": [0.0, 0.0, 0.0]}}}, "in_rev-vdW-DF2": {"apart": {"Co(Me-amd)2*": "Co to 2 Co and 4 Si; N to 1 Si (×2)", "Co(CH3NC(CH2)NCH3)(Me-amd)*": "Co to 3 Co and 4 Si; N to 1 Si (×2); N to 1 Co and 1 Si", "H*": "H to 1 Co and 1 Si"}, "along_the_path": {"before": {"eV_against_the_top_on_the_structures_mesh": -0.56, "parting_C8–H11_Å": 1.1, "bonded": "Co to 3 Co and 4 Si; N to 1 Co and 1 Si; N to 1 Si"}, "top": {"eV_against_the_top_on_the_structures_mesh": 0.0, "parting_C8–H11_Å": 1.46, "bonded": "Co to 3 Co and 4 Si; N to 1 Co and 1 Si; H to 1 Si; N to 1 Si (×2)"}, "after": {"eV_against_the_top_on_the_structures_mesh": -0.85, "parting_C8–H11_Å": 2.9, "bonded": "Co to 3 Co and 4 Si; N to 1 Co and 1 Si; H to 1 Co and 1 Si; N to 1 Si (×2)"}}, "at_the_top": {"bonds_to_the_slab_Å": {"Co1–Si(s)": [2.27, 2.37, 2.37, 2.41], "Co1–Co(s)": [2.53, 2.57, 2.76], "N6–Si(s)": [1.84], "N6–Co(s)": [2.16], "H11–Si(s)": [1.89], "N12–Si(s)": [1.93], "N27–Si(s)": [1.84]}, "own_bonds_Å": {"C2–N6": 1.49, "N6–C7": 1.43, "C7–C8": 1.39, "Co1–N12": 2.13, "C7–N12": 1.4, "N12–C13": 1.48, "Co1–N21": 1.99, "C17–N21": 1.47, "N21–C22": 1.32, "C22–C23": 1.5, "C22–N27": 1.35, "N27–C28": 1.46}, "bader_charge_e": -1.76, "bader_charges_e": {"Co1": 0.16, "C2": 0.29, "N6": -1.32, "C7": 0.68, "C8": -0.07, "N12": -1.27, "C13": 0.3, "C17": 0.33, "N21": -1.1, "C22": 1.02, "C23": 0.02, "N27": -1.41, "C28": 0.33}, "work_function_eV": {"clean": 5.15, "with_it": 3.52}, "d_band_centre_of_the_bonded_atoms_when_clean_eV": -1.25, "largest_move_of_a_slab_atom_Å": 0.41, "wavenumbers_cm-1": "1105i 10 51 74 97 114 124 139 152 159 166 168 176 188 206 218 223 236 247 265 269 278 298 306 332 366 383 392 409 514 536 556 569 623 629 637 799 815 880 914 963 998 1004 1015 1028 1042 1074 1088 1091 1091 1101 1127 1136 1150 1159 1163 1235 1343 1347 1372 1383 1387 1393 1409 1410 1415 1424 1428 1429 1440 1443 1451 1455 1464 1483 1540 2899 2910 2926 2929 2957 2964 2982 2990 2995 3006 3009 3024 3036 3045 3053 3086 3125", "structure_Å": "Co1 0.00 0.00 0.84; C2 2.38 -2.33 2.30; H3 1.94 -1.53 2.89; H4 2.69 -3.15 2.97; H5 3.27 -1.95 1.77; N6 1.38 -2.84 1.33; C7 0.11 -2.91 1.97; C8 -0.47 -4.12 2.37; H9 0.19 -4.98 2.46; H10 -1.30 -4.09 3.08; H11 -1.30 -4.40 1.21; N12 -0.67 -1.75 1.86; C13 -1.72 -1.54 2.88; H14 -2.50 -2.31 2.85; H15 -2.19 -0.57 2.67; H16 -1.25 -1.52 3.88; C17 1.62 1.00 3.20; H18 1.56 0.44 4.15; H19 2.01 2.00 3.40; H20 2.36 0.50 2.56; N21 0.34 1.04 2.50; C22 -0.59 1.87 2.96; C23 -0.51 2.53 4.31; H24 -1.23 2.07 5.00; H25 0.48 2.44 4.76; H26 -0.77 3.60 4.23; N27 -1.65 2.13 2.18; C28 -2.84 2.77 2.73; H29 -2.76 3.87 2.75; H30 -3.71 2.51 2.12; H31 -3.03 2.41 3.75; Si(s) -0.13 -0.06 -1.52; Co(s) -2.31 0.00 -0.67; Co(s) 0.97 -1.91 -0.58; Co(s) 0.84 1.86 -0.65; Si(s) -1.31 -1.86 0.04; Si(s) 2.10 0.04 0.00; Si(s) -1.39 1.85 0.38; Si(s) 2.03 -3.94 0.01; Si(s) -1.22 -5.76 -0.08"}}, "notes": ["Whatever has over nine atoms other than H is in a wider cell than the rest. Each energy is taken against its own cell's clean slab."], "doubts": ["Some of these results are doubtful; see the notes after them."], "notes_on_the_results": {"doubts": ["Each method takes the free molecule at its own lowest spin, with 1 unpaired electron in rev-vdW-DF2, but 3 in r²SCAN+rVV10. On the surface they all began from rev-vdW-DF2's spin, so one that favours another may bind it too weakly, by up to several tenths of an eV."]}, "run_times": ["a search for a fragment's poses with the learned potential PET-MAD (175 atoms): 1,896 s on 16 vCPUs (AMD EPYC).", "a search for a step's saddles with the learned potential PET-MAD (175 atoms): 4,211 s on 16 vCPUs (AMD EPYC).", "rev-vdW-DF2 search for a saddle and its ends in our DFT code, with the learned potential PET-MAD choosing the steps, 2 runs (175 atoms): 1,316 to 1,423 s each on 16 vCPUs (AMD EPYC, Intel Xeon).", "rev-vdW-DF2 relaxation of a slab in our DFT code (144 atoms): 66 s on 16 vCPUs (AMD EPYC).", "rev-vdW-DF2 single point on a slab in our DFT code, with a search for lower electronic states, 3 runs (144 to 175 atoms): 46 to 1,110 s each on 16 vCPUs (AMD EPYC).", "r²SCAN+rVV10 single point on a slab in our DFT code, with a search for lower electronic states, 2 runs (144 to 175 atoms): 345 to 422 s each on 16 vCPUs (AMD EPYC).", "optB88-vdW single point on a slab in our DFT code, with a search for lower electronic states, 2 runs (144 to 175 atoms): 79 to 118 s each on 16 vCPUs (AMD EPYC).", "RPBE single point on a slab in our DFT code, with a search for lower electronic states, 2 runs (144 to 175 atoms): 90 to 107 s each on 16 vCPUs (AMD EPYC).", "searches for saddles and their ends with a learned potential, and not DFT (175 atoms): 33 s on one shared H100.", "rev-vdW-DF2 force constants of an adsorbate by finite differences in our DFT code, 6 runs (175 atoms): 988 to 1,530 s each on 16 vCPUs (AMD EPYC)."]}